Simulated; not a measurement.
{"formula": "Sr3As4", "space_group": "Fdd2", "property": "Raman spectrum", "method": {"name": "harmonic modes at Γ, from force constants by displacements in r²SCAN+rVV10, and Born charges and Raman tensors by perturbation theory in r²SCAN, with Placzek's formula for a powder's areas at 532 nm and 300 K, off resonance", "program": "The DFT code, with our own scripts for the modes, their symmetries and their areas", "known_error": "In our tests on 40 insulators, half of 110 measured Raman lines were met within 1.4%, and nine in ten within 7%; the line of largest area was the one that is measured strongest in 8 of 10 crystals (whose spectra we took from memory), and no efficiency was set against a measured one."}, "notes": ["Strongest means of largest area. Widths aren't calculated, and a narrow line may stand taller.", "Only a few kinds of bond are examined in naming a mode's motion, so it may also stretch others.", "Polar modes are given at their transverse frequencies, with only the Raman area that is scattered within about 15 cm⁻¹ of those. Their longitudinal and oblique waves scatter at other frequencies, and are left out of the lines, the total and the shares.", "Stability away from Γ wasn't calculated."], "caution": "Some of these results are doubtful; see the notes after them.", "values": {"lines_allowed_by_symmetry": 39, "strongest_line_cm-1": 188, "strongest_line_percent_of_area": 26, "strongest_line_efficiency_1e-9_per_cm_per_sr": 15000, "total_efficiency_1e-9_per_cm_per_sr": 56000, "lines": [{"frequency_cm-1": 60, "symmetry": "A2", "area_percent_of_strongest": "<1", "kinetic_energy_and_motion": "As 58%, Sr 42%"}, {"frequency_cm-1": 67, "symmetry": "B2", "area_percent_of_strongest": 3, "kinetic_energy_and_motion": "As 65%, Sr 35%; shifts As₄ groups"}, {"frequency_cm-1": 73, "symmetry": "B1", "area_percent_of_strongest": 25, "kinetic_energy_and_motion": "As 57%, Sr 43%"}, {"frequency_cm-1": 81, "symmetry": "B1", "area_percent_of_strongest": "<1", "kinetic_energy_and_motion": "Sr 69%, As 31%"}, {"frequency_cm-1": 82, "symmetry": "A2", "area_percent_of_strongest": "<1", "kinetic_energy_and_motion": "Sr 60%, As 40%"}, {"frequency_cm-1": 84, "symmetry": "B2", "area_percent_of_strongest": 11, "kinetic_energy_and_motion": "As 53%, Sr 47%"}, {"frequency_cm-1": 84, "symmetry": "A1", "area_percent_of_strongest": 28, "kinetic_energy_and_motion": "As 57%, Sr 43%"}, {"frequency_cm-1": 89, "symmetry": "B2", "area_percent_of_strongest": 4, "kinetic_energy_and_motion": "Sr 56%, As 44%"}, {"frequency_cm-1": 90, "symmetry": "B1", "area_percent_of_strongest": 2, "kinetic_energy_and_motion": "As 51%, Sr 49%"}, {"frequency_cm-1": 98, "symmetry": "A2", "area_percent_of_strongest": 5, "kinetic_energy_and_motion": "Sr 70%, As 30%"}, {"frequency_cm-1": 99, "symmetry": "A1", "area_percent_of_strongest": 65, "kinetic_energy_and_motion": "As 62%, Sr 38%"}, {"frequency_cm-1": 99, "symmetry": "B2", "area_percent_of_strongest": 12, "kinetic_energy_and_motion": "Sr 70%, As 30%"}, {"frequency_cm-1": 100, "symmetry": "A1", "area_percent_of_strongest": 12, "kinetic_energy_and_motion": "Sr 80%, As 20%"}, {"frequency_cm-1": 105, "symmetry": "B1", "area_percent_of_strongest": 2, "kinetic_energy_and_motion": "As 67%, Sr 33%"}, {"frequency_cm-1": 109, "symmetry": "B2", "area_percent_of_strongest": 2, "kinetic_energy_and_motion": "As 62%, Sr 38%"}, {"frequency_cm-1": 114, "symmetry": "B1", "area_percent_of_strongest": 5, "kinetic_energy_and_motion": "Sr 85%, As 15%"}, {"frequency_cm-1": 121, "symmetry": "A2", "area_percent_of_strongest": 7, "kinetic_energy_and_motion": "As 85%; bends As₄ groups"}, {"frequency_cm-1": 124, "symmetry": "A1", "area_percent_of_strongest": 2, "kinetic_energy_and_motion": "As 64%, Sr 36%"}, {"frequency_cm-1": 126, "symmetry": "B1", "area_percent_of_strongest": "<1", "kinetic_energy_and_motion": "As 62%, Sr 38%"}, {"frequency_cm-1": 129, "symmetry": "A1", "area_percent_of_strongest": 20, "kinetic_energy_and_motion": "Sr 57%, As 43%"}, {"frequency_cm-1": 131, "symmetry": "A2", "area_percent_of_strongest": "<1", "kinetic_energy_and_motion": "As 84%, Sr 16%; bends As₄ groups"}, {"frequency_cm-1": 131, "symmetry": "B2", "area_percent_of_strongest": "<1", "kinetic_energy_and_motion": "As 59%, Sr 41%"}, {"frequency_cm-1": 133, "symmetry": "B1", "area_percent_of_strongest": 2, "kinetic_energy_and_motion": "Sr 58%, As 42%"}, {"frequency_cm-1": 140, "symmetry": "A2", "area_percent_of_strongest": 6, "kinetic_energy_and_motion": "As 51%, Sr 49%"}, {"frequency_cm-1": 143, "symmetry": "B2", "area_percent_of_strongest": "<1", "kinetic_energy_and_motion": "Sr 70%, As 30%"}, {"frequency_cm-1": 146, "symmetry": "A2", "area_percent_of_strongest": "<1", "kinetic_energy_and_motion": "Sr 97%"}, {"frequency_cm-1": 148, "symmetry": "B1", "area_percent_of_strongest": "<1", "kinetic_energy_and_motion": "As 66%, Sr 34%"}, {"frequency_cm-1": 149, "symmetry": "A1", "area_percent_of_strongest": 3, "kinetic_energy_and_motion": "As 52%, Sr 48%"}, {"frequency_cm-1": 155, "symmetry": "B2", "area_percent_of_strongest": 3, "kinetic_energy_and_motion": "Sr 54%, As 46%"}, {"frequency_cm-1": 156, "symmetry": "B1", "area_percent_of_strongest": 5, "kinetic_energy_and_motion": "As 60%, Sr 40%"}, {"frequency_cm-1": 159, "symmetry": "B2", "area_percent_of_strongest": 2, "kinetic_energy_and_motion": "As 61%, Sr 39%"}, {"frequency_cm-1": 159, "symmetry": "A1", "area_percent_of_strongest": 2, "kinetic_energy_and_motion": "As 67%, Sr 33%"}, {"frequency_cm-1": 167, "symmetry": "A2", "area_percent_of_strongest": 1, "kinetic_energy_and_motion": "As 53%, Sr 47%"}, {"frequency_cm-1": 183, "symmetry": "A2", "area_percent_of_strongest": 3, "kinetic_energy_and_motion": "As 99%; stretches As–As"}, {"frequency_cm-1": 188, "symmetry": "A1", "area_percent_of_strongest": 100, "kinetic_energy_and_motion": "As 88%; stretches As–As"}, {"frequency_cm-1": 228, "symmetry": "B2", "area_percent_of_strongest": 23, "kinetic_energy_and_motion": "As 97%; stretches As–As"}, {"frequency_cm-1": 231, "symmetry": "A2", "area_percent_of_strongest": 1, "kinetic_energy_and_motion": "As 97%; stretches As–As"}, {"frequency_cm-1": 234, "symmetry": "A1", "area_percent_of_strongest": 14, "kinetic_energy_and_motion": "As 95%; stretches As–As"}, {"frequency_cm-1": 234, "symmetry": "B1", "area_percent_of_strongest": 3, "kinetic_energy_and_motion": "As 96%; stretches As–As"}], "optical_modes_by_where_symmetry_allows_them": {"Raman": "10A2", "Raman and infrared": "9A1 + 10B1 + 10B2"}, "mean_electronic_permittivity": 9.7}, "structure": {"cell": {"a": 14.845, "b": 17.854, "c": 5.975}, "sites": [["Sr", "8a", 0, 0, 0], ["Sr", "16b", 0.002, 0.1672, 0.4745], ["As", "16b", 0.0859, 0.3299, 0.4811], ["As", "16b", 0.0859, 0.4978, 0.001]], "relaxed_in": "r²SCAN+rVV10", "starting_structure": "a measured one from the Crystallography Open Database"}, "ground_state": {"method": "r²SCAN+rVV10", "program": "dft", "energy_above_hull_meV_per_atom": 0, "magnetic_order": "none"}, "notes_on_the_results": {"notes": ["The line at 99 cm⁻¹ is 65% as strong as the strongest, so the calculation's error could make them change places.", "In the vibration at 188 cm⁻¹, with the largest move of an atom taken as 0.1 Å, the first-order changes of length include −0.01 to +0.19 Å for As–As (2.47 to 2.55 Å long, and changing most at 2.55) and −0.09 to +0.09 Å for Sr–As (3.14 to 3.30 Å long, and changing most at 3.27).", "For the three strongest lines, the sites with at least 15% of the kinetic energy are: As2 (87%) in the A1 line at 188 cm⁻¹; Sr2 (34%), As1 (33%) and As2 (29%) in the A1 line at 99 cm⁻¹; As1 (48%) and Sr2 (43%) in the A1 line at 84 cm⁻¹. An element's sites are numbered in the structure's order.", "With a least direct gap of only 1.07 eV in r²SCAN+rVV10, the Raman strengths are rough, and in our test a gap of 1.2 eV gave ZnO the wrong strongest line. They grow fast as a gap narrows, so any error in the gap shows in them, and a laser of 2.33 eV that is near the real gap, or above it, gives other strengths, by resonance.", "The remaining notes are on the crystal's structure and ground state.", "At its size, the gap in r²SCAN+rVV10 is typically 20 to 40% too narrow, by our tests, and can be under half the real one."]}, "run_times": {"this_property": ["r²SCAN+rVV10 finite-difference Γ-point phonons with their ground state (14 atoms, 81 k-points): 3.5 min on 16 vCPUs (AMD EPYC).", "r²SCAN DFPT permittivity and Born charges with their ground state (14 atoms, 81 k-points, further k-points of its own for the field's response): 1.8 min on 16 vCPUs (AMD EPYC).", "r²SCAN DFPT Raman tensors and χ⁽²⁾ with their ground state (14 atoms, 24 k-points, 192-point k-mesh for the density and further k-points of its own for the field's response): 15 min on 16 vCPUs (Intel Xeon).", "Together these used 5.4 vCPU-hours."]}}